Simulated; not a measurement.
{"formula": "Cd3SiO5", "space_group": "P4/nmm", "property": "point defect", "of": {"defect": "In on Cd's site", "site": ["Cd", "2c", 0.25, 0.25, 0.4647]}, "method": {"name": "HSE06 supercell at one k-point, with the atoms held where r²SCAN left them after a search in PBEsol, and corrected for its size", "program": "VASP 6.6.1, with our DFT code for the band gap and the permittivities, and pydefect 0.10.1 for the correction"}, "notes": ["Charges from +1 to −1 were calculated, in a supercell of 72 atoms whose images lie 10.0 Å apart. There, at one mean-value k-point, away from Γ, VASP relaxed eleven defect structures with PBEsol, and then, with r²SCAN, the best at each charge that the defect held. A relaxation stops, often at its first step in the second functional, once it is predicted to gain under 4 meV more in the first or 8 meV in the second, and that gain is counted. One that runs out of steps may have up to 50 meV left. The size correction (after Kumagai and Oba) uses a static permittivity of 9.4 to 19.2 by axis. Of two sites it is on the one that is lowest at a charge of +1, by 0.08 eV in PBEsol. Its other charges were started only there, and on another site its levels may differ.", "Only the nearest neighbours are listed, so longer bonds may be left out.", "The remaining notes are on the crystal's structure and ground state.", "The gap of an oxide of Zn, Cd, In or tetravalent Sn in r²SCAN is often half the real one."], "caution": "Some of these results are doubtful; see the notes after them.", "values": {"host_band_gap_eV": 2.52, "stable_charges": [1, 0], "further_charges_may_be_stable": true, "transition_levels": [{"charges": "+1/0", "above_valence_band_eV": 2.5, "below_conduction_band_eV": 0.02, "kind": "shallow donor"}]}, "structure": {"origin_choice": 2, "cell": {"a": 6.827, "c": 4.997}, "sites": [["Cd", "2c", 0.25, 0.25, 0.4647], ["Cd", "4d", 0, 0, 0], ["Si", "2b", 0.75, 0.25, 0.5], ["O", "2c", 0.25, 0.25, 0.8938], ["O", "8i", 0.25, 0.5607, 0.3008]], "relaxed_in": "r²SCAN", "starting_structure": "a calculated one from the Materials Project"}, "ground_state": {"method": "r²SCAN", "program": "our DFT code", "energy_above_hull_meV_per_atom": 1, "magnetic_order": "none"}, "notes_on_the_results": {"notes": ["VASP then ran HSE06 on two of the defect's structures and on the perfect cell, with the atoms held. Those are the states that were stable in r²SCAN or might become so, and the hybrid hasn't tested any other charge. The valence-band top is the perfect cell's highest level, moved by r²SCAN's step from its k-point to the true top, and the gap of 2.5 eV is HSE06's by our DFT code.", "As the Fermi level rises through the gap, the defect's charge goes from +1 to 0. (+1/0) is shallow: no deeper state of its electron was found, and a hydrogen-like model with a calculated band mass of 0.28 free-electron masses binds it by roughly 0.017 eV. No negative state was found to be stable in the gap.", "Counting from the valence-band top, the study from r²SCAN's energies, in the same gap, has (+1/0) shallow, about 0.017 eV from the conduction-band bottom by a hydrogen-like model.", "At a charge of +1, it has 5 O at 2.05 to 2.15 Å, where Cd had 5 O at 2.14 to 2.27 Å.", "In HSE06 some of the charge is in a band at a charge of 0, so that state is left out.", "At a charge of −1 the extra electrons spread widely from each of the search's usual starting structures that settled in PBEsol, whose conduction band lies too low. So four distorted starting structures were relaxed again at a k-point where that band lies 1.10 eV higher. None gave a settled structure with those electrons localised in the gap. A DX centre isn't ruled out.", "These further numbers aren't settled. A state at a charge of 0 isn't counted, since some of the charge is in a band. If it is counted, then by HSE06's own states, at +1 and 0, (+1/0) lies 0.46 eV inside the conduction band. The energy of so spread an electron depends on the cell. At its one k-point, the perfect crystal's lowest empty level lies 0.76 eV above the conduction-band bottom, and the electron gains up to 0.14 eV by exchange with itself.", "A shallow level's depth isn't the hybrid's own, since the model takes its mass and permittivity from the study in r²SCAN. HSE06 often makes so wide a gap too narrow, by a few tenths of an eV or, in the widest, by over 2 eV, so levels may lie further from one edge or both than is given, and one just inside the true gap may be missed."], "on_the_method": {"known_error": "Twenty donors' levels were 0.13 eV from measured ones on average, but the eight deeper than 0.1 eV were 0.3 off and the worst 1.2."}}, "run_times": {"this_property": ["Our DFT code, r²SCAN single point (18 atoms, 48 k-points): 8 s on 4 vCPUs (Intel Xeon 6975P-C).", "Our DFT code, HSE06 single point with band energies (18 atoms, 54 k-points, bands at 1 k-point): 34 s on 16 vCPUs (AMD EPYC).", "Our DFT code, r²SCAN single point with band energies (18 atoms, 108 k-points, bands at 4 k-points): 18 s on 4 vCPUs (AMD EPYC).", "Our DFT code, r²SCAN DFPT Γ-point phonons, permittivity and Born charges with their ground state (18 atoms, 72 k-points, further k-points of its own for the field's response): 83 s on 16 vCPUs (AMD EPYC).", "pydefect, finite-size charge corrections, 11 runs: 2 to 4 s each on 4 vCPUs (AMD EPYC), summing to 30 s.", "Its runs, timed or not, include those on the perfect crystal, and the semilocal search for the defect's structures."]}}